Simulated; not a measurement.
{"formula": "KLuGeSe3", "space_group": "P2_1/m", "property": "orbital make-up of the electronic states", "method": {"name": "r²SCAN+rVV10, with Löwdin's projections of the states", "program": "our DFT code", "known_error": "In our tests on 61 crystals, our DFT code and VASP agreed within 0.05 eV on a centre and 1 point on a share nine times in ten, but another choice of orbitals often changes a share by 10 to 60% of itself, and typically moves a centre by 0.1 eV, or by 0.3 for an early metal's d and 0.7 for a metal's p."}, "notes": ["Our DFT code projects the states on free atoms' orbitals, made orthogonal by Löwdin's method, and our own script averages over energy, so counts and shares are approximate.", "A shell's centre is the mean energy of the middle 80% of its filled states, over all its element's atoms, and its marks are the means around their 10% and 90% points. Its count includes its share of the bonds, so a formally empty shell has one too.", "Energies are from the valence-band top, and states are counted down to −12 eV, or −17 for K 3p, Lu 5d, Ge 4s, Ge 4p and Se 4p. A shell may have gaps between its marks, so its centre is a mean and needn't be a level. Weight in a distant band can pull a mark far out, and the centre too.", "The shares of the highest filled and the lowest empty state are means over any states that are degenerate with them. Those within 0.3 eV can differ, since a flatter band nearby can outweigh that state.", "The rest of the states lies in shells that aren't named, such as most elements' outer s, or in no orbital, as between the atoms. Most metals' empty p shells aren't projected on, so their neighbours' counts and shares take in part of that weight.", "The d shell of Lu is wide enough to take in part of the neighbours' states, so its weight in the filled states can be too high.", "r²SCAN puts Lu's filled 4f levels too high, so their centre is too shallow.", "These states are calculated without spin–orbit coupling, which would split Lu 4f and Se 4p.", "The remaining notes are on the crystal's structure and ground state.", "The gap in r²SCAN+rVV10 is typically 20 to 30% too narrow, by our tests."], "values": {"filled_shells": {"K 3p": {"electrons_per_atom": 6.0, "centre_eV": -14.03, "lower_mark_eV": -14.2, "upper_mark_eV": -13.8}, "Lu 5d": {"electrons_per_atom": 1.9, "centre_eV": null, "lower_mark_eV": null, "upper_mark_eV": -1.6}, "Lu 4f": {"electrons_per_atom": 14.0, "centre_eV": -4.55, "lower_mark_eV": -4.6, "upper_mark_eV": -4.5}, "Ge 4s": {"electrons_per_atom": 1.7, "centre_eV": -7.36, "lower_mark_eV": -12.1, "upper_mark_eV": -1.1}, "Ge 4p": {"electrons_per_atom": 2.2, "centre_eV": null, "lower_mark_eV": null, "upper_mark_eV": -1.3}, "Se 4p": {"electrons_per_atom": 4.7, "centre_eV": -2.44, "lower_mark_eV": -4.3, "upper_mark_eV": -1.1}}, "shares_within_0.3_eV_of_the_valence_band_top_percent": {"Se 4p": 60, "Ge 4s": 22, "Ge 4p": 10, "Lu 5d": 4, "the rest": 4}, "shares_within_0.3_eV_of_the_conduction_band_bottom_percent": {"Ge 4p": 48, "Se 4p": 21, "Ge 4s": 14, "Lu 5d": 2, "the rest": 15}, "shares_of_the_highest_filled_state_percent": {"Se 4p": 64, "Ge 4s": 21, "Ge 4p": 8, "Lu 5d": 4, "the rest": 3}, "shares_of_the_lowest_empty_state_percent": {"Ge 4p": 50, "Se 4p": 16, "Ge 4s": 12, "Lu 5d": 2, "the rest": 19}}, "structure": {"cell": {"a": 8.423, "b": 3.954, "c": 10.712, "beta": 108.95}, "sites": [["K", "2e", 0.2297, 0.25, 0.2766], ["Lu", "2e", 0.6341, 0.25, 0.1564], ["Ge", "2e", 0.1277, 0.25, 0.5558], ["Se", "2e", 0.1125, 0.25, 0.7801], ["Se", "2e", 0.6091, 0.25, 0.8931], ["Se", "2e", 0.6622, 0.25, 0.4271]], "relaxed_in": "r²SCAN+rVV10", "starting_structure": "a calculated one from the Open Quantum Materials Database"}, "ground_state": {"method": "r²SCAN+rVV10", "program": "our DFT code", "energy_above_hull_meV_per_atom": 22, "magnetic_order": "none"}, "notes_on_the_results": {"notes": ["Part of Lu 5d lies far down, among the s bands, which pull its lower mark down to −12.5 eV, and can pull its centre too, which comes out at −3.89 eV, so neither is given as a value.", "Part of Ge 4p lies far down, among the s bands, which pull its lower mark down to −12.0 eV, and can pull its centre too, which comes out at −4.21 eV, so neither is given as a value.", "The highest energy at which K 3p holds most of the states is −13.89 eV, with no empty range between that and the next filled states."]}, "run_times": {"this_property": ["Our DFT code, r²SCAN+rVV10 single point with density of states (12 atoms, 84 k-points, 588-point k-mesh for the density of states): 67 s on 16 vCPUs (Intel Xeon)."]}}